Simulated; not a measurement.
{"formula": "NaSm3GeS7", "space_group": "P6_3", "property": "phonon spectrum", "method": {"name": "harmonic phonons by finite displacements in r²SCAN", "program": "Our DFT code for the forces and phonopy 4.13 for the interpolation, with our own scripts for the force constants and sums", "known_error": "In our tests of r²SCAN on insulators without moments, the highest optical frequency at Γ, without any longitudinal shift, was typically 1.3% from the measured one (91 crystals) and the entropy at 298 K 1.2% (62), with nine in ten within about 6 and 4%, but one soft polar mode was 30% too low."}, "notes": ["The force constants are from frozen waves at 4 distinct wavevectors, on a superlattice that is at least 11 Å across.", "The LO–TO splitting is from Born charges and ε∞ found by perturbation theory in our DFT code with r²SCAN.", "The optical frequencies at Γ are without the shift of the longitudinal modes.", "The sums over the modes are given whether or not the crystal survives to each temperature, and leave out anharmonicity and thermal expansion.", "The sums also lack the part of the 4f electrons that are held in the core.", "An instability between the calculated wavevectors could be missed, as could a weak one to a uniform strain.", "The Debye temperature is that of a Debye spectrum with the same mean frequency, and can lie far from the usual one, which rests on the sound waves.", "The dispersion's lines are in the reciprocal axes of the conventional cell, and run from Γ up to the wave that doubles the primitive cell. A point with * is interpolated, which is least sure for the lowest branches, and can make a real mode imaginary. At ζ = 0 the longitudinal modes have their shift for that direction.", "Our tests of these vibrations against measurement had no crystal with a partly filled 4f shell in the core.", "The remaining notes are on the crystal's structure and ground state.", "Sm is calculated as trivalent, with its 4f electrons held in the core, so their moment and levels are left out. Its PAW file is pslibrary's, regenerated with an added f projector that was set by agreement with VASP.", "Sm's empty 4f level may really lie below the conduction band, and narrow the gap.", "The gap in r²SCAN is usually too narrow, unless a real 4f level lies inside it."], "structure": {"cell": {"a": 10.135, "c": 5.831}, "sites": [["Na", "2a", 0, 0, 0], ["Sm", "6c", 0.1298, 0.361, 0.2769], ["Ge", "2b", "1/3", "2/3", 0.8605], ["S", "2b", "1/3", "2/3", 0.4856], ["S", "6c", 0.0951, 0.2595, 0.7474], ["S", "6c", 0.1046, 0.5849, 0.017]], "relaxed_in": "r²SCAN", "starting_structure": "a calculated one from the Materials Project"}, "values": {"has_imaginary_modes": false, "highest_frequency_cm-1": 438, "optical_frequencies_at_gamma_cm-1": [51, 79, 79, 80, 80, 83, 84, 85, 85, 100, 100, 102, 102, 116, 117, 117, 124, 124, 126, 132, 150, 152, 161, 161, 181, 181, 181, 181, 188, 188, 197, 197, 197, 200, 201, 201, 204, 217, 217, 217, 220, 220, 225, 236, 236, 240, 244, 251, 251, 251, 263, 263, 268, 277, 277, 279, 287, 287, 303, 306, 306, 364, 364, 376, 376, 388, 388, 426, 427], "highest_longitudinal_frequency_at_gamma_cm-1": 438, "frequencies_at_zone_boundary_cm-1": {"M": [45, 45, 52, 55, 72, 73, 78, 80, 83, 84, 87, 88, 91, 94, 99, 99, 110, 112, 120, 124, 124, 125, 138, 140, 147, 162, 171, 178, 183, 184, 188, 188, 189, 190, 193, 197, 201, 203, 207, 210, 213, 216, 216, 220, 223, 226, 233, 240, 244, 250, 255, 259, 260, 261, 267, 270, 278, 279, 279, 292, 299, 303, 306, 308, 364, 364, 376, 386, 390, 391, 426, 426], "L": [62, 62, 64, 64, 69, 69, 77, 77, 84, 84, 91, 91, 99, 99, 107, 107, 118, 118, 125, 125, 129, 129, 160, 160, 162, 162, 168, 168, 171, 171, 176, 176, 181, 181, 189, 189, 208, 208, 210, 210, 221, 221, 223, 223, 229, 229, 245, 245, 247, 247, 257, 257, 268, 268, 273, 273, 276, 276, 283, 283, 294, 294, 301, 301, 368, 368, 381, 381, 382, 382, 429, 429], "A": [62, 62, 65, 65, 77, 77, 77, 77, 77, 77, 91, 91, 100, 100, 104, 104, 115, 115, 125, 125, 129, 129, 158, 158, 161, 161, 168, 168, 175, 175, 179, 179, 183, 183, 189, 189, 198, 198, 206, 206, 225, 225, 226, 226, 233, 233, 247, 247, 250, 250, 259, 259, 263, 263, 273, 273, 278, 278, 287, 287, 288, 288, 301, 301, 368, 368, 380, 380, 382, 382, 430, 430]}, "dispersion_cm-1": {"(ζ, 0, 0)": {"ζ = 0": [0, 0, 0, 51, 79, 79, 80, 80, 83, 84, 85, 85, 100, 100, 102, 102, 116, 117, 121, 124, 124, 126, 132, 150, 152, 161, 168, 181, 181, 181, 187, 188, 188, 197, 197, 199, 200, 201, 201, 204, 217, 217, 217, 220, 220, 225, 236, 240, 244, 251, 251, 251, 263, 263, 268, 270, 277, 279, 287, 287, 298, 303, 306, 310, 364, 364, 376, 388, 388, 390, 426, 427], "ζ = 1/4*": [26, 28, 44, 52, 71, 77, 77, 79, 82, 83, 86, 89, 96, 98, 100, 102, 112, 117, 122, 123, 125, 125, 135, 145, 150, 161, 169, 179, 182, 184, 185, 188, 190, 194, 195, 197, 201, 202, 203, 208, 213, 216, 218, 221, 222, 225, 235, 239, 246, 248, 254, 257, 260, 263, 266, 271, 277, 278, 285, 290, 298, 304, 306, 309, 364, 364, 376, 387, 389, 391, 426, 427], "ζ = 1/2": [45, 45, 52, 55, 72, 73, 78, 80, 83, 84, 87, 88, 91, 94, 99, 99, 110, 112, 120, 124, 124, 125, 138, 140, 147, 162, 171, 178, 183, 184, 188, 188, 189, 190, 193, 197, 201, 203, 207, 210, 213, 216, 216, 220, 223, 226, 233, 240, 244, 250, 255, 259, 260, 261, 267, 270, 278, 279, 279, 292, 299, 303, 306, 308, 364, 364, 376, 386, 390, 391, 426, 426]}, "(ζ, ζ, 0)": {"ζ = 0": [0, 0, 0, 51, 79, 79, 80, 80, 83, 84, 85, 85, 100, 100, 102, 102, 116, 117, 121, 124, 124, 126, 132, 150, 152, 161, 168, 181, 181, 181, 187, 188, 188, 197, 197, 199, 200, 201, 201, 204, 217, 217, 217, 220, 220, 225, 236, 240, 244, 251, 251, 251, 263, 263, 268, 270, 277, 279, 287, 287, 298, 303, 306, 310, 364, 364, 376, 388, 388, 390, 426, 427], "ζ = 1/3*": [46, 58, 59, 59, 61, 61, 81, 81, 85, 85, 85, 88, 92, 96, 96, 102, 112, 112, 114, 123, 123, 126, 138, 143, 143, 166, 166, 181, 181, 185, 187, 187, 187, 194, 194, 194, 204, 204, 204, 212, 212, 216, 219, 219, 223, 225, 234, 241, 241, 251, 256, 258, 258, 263, 263, 274, 274, 279, 287, 287, 298, 306, 306, 306, 364, 364, 375, 388, 388, 391, 426, 426], "ζ = 1/2": [45, 45, 52, 55, 72, 73, 78, 80, 83, 84, 87, 88, 91, 94, 99, 99, 110, 112, 120, 124, 124, 125, 138, 140, 147, 162, 171, 178, 183, 184, 188, 188, 189, 190, 193, 197, 201, 203, 207, 210, 213, 216, 216, 220, 223, 226, 233, 240, 244, 250, 255, 259, 260, 261, 267, 270, 278, 279, 279, 292, 299, 303, 306, 308, 364, 364, 376, 386, 390, 391, 426, 426]}, "(0, 0, ζ)": {"ζ = 0": [0, 0, 0, 53, 79, 79, 80, 80, 83, 84, 85, 85, 100, 100, 102, 102, 117, 117, 124, 124, 124, 126, 145, 152, 161, 161, 164, 181, 181, 181, 181, 188, 188, 197, 197, 197, 200, 201, 201, 204, 217, 217, 218, 220, 220, 236, 236, 240, 243, 249, 251, 251, 251, 263, 263, 277, 277, 279, 287, 287, 296, 303, 306, 306, 364, 365, 376, 376, 388, 388, 427, 438], "ζ = 1/4*": [41, 42, 60, 64, 69, 71, 72, 77, 82, 85, 85, 88, 98, 101, 103, 105, 121, 122, 125, 126, 126, 128, 149, 154, 155, 163, 170, 172, 175, 176, 181, 181, 186, 189, 192, 197, 198, 200, 200, 209, 220, 224, 224, 224, 226, 239, 240, 241, 243, 244, 249, 257, 258, 265, 270, 275, 275, 282, 285, 291, 297, 299, 300, 301, 365, 368, 377, 378, 385, 386, 427, 435], "ζ = 1/2": [62, 62, 65, 65, 77, 77, 77, 77, 77, 77, 91, 91, 100, 100, 104, 104, 115, 115, 125, 125, 129, 129, 158, 158, 161, 161, 168, 168, 175, 175, 179, 179, 183, 183, 189, 189, 198, 198, 206, 206, 225, 225, 226, 226, 233, 233, 247, 247, 250, 250, 259, 259, 263, 263, 273, 273, 278, 278, 287, 287, 288, 288, 301, 301, 368, 368, 380, 380, 382, 382, 430, 430]}}, "density_of_states": {"bin_width_cm-1": 25, "percent_of_modes": [0, 1, 7, 11, 8, 5, 7, 11, 11, 7, 8, 8, 3, 0, 3, 6, 0, 3]}, "mean_frequency_cm-1": 203, "mean_frequency_by_element_cm-1": {"Na": 234, "Sm": 102, "Ge": 214, "S": 239}, "debye_temperature_of_the_mean_frequency_K": 389, "widest_gap_cm-1": 54, "branch_groups": [{"branches": 64, "range_cm-1": [0, 310], "kinetic_energy_percent": {"S": 56, "Sm": 28}}, {"branches": 2, "range_cm-1": [364, 369], "kinetic_energy_percent": {"S": 98}}, {"branches": 4, "range_cm-1": [375, 391], "kinetic_energy_percent": {"S": 70, "Ge": 29}}, {"branches": 2, "range_cm-1": [426, 438], "kinetic_energy_percent": {"S": 70, "Ge": 30}}], "zero_point_energy_meV_per_atom": 37.7, "vibrational_free_energy_meV_per_atom": {"50 K": 37, "100 K": 34, "200 K": 18, "298 K": -9, "600 K": -131, "1000 K": -353}, "vibrational_entropy_J_per_K_mol_atoms": {"50 K": 2.8, "100 K": 9.4, "200 K": 21.4, "298 K": 30.1, "600 K": 46.7, "1000 K": 59.2}, "isochoric_heat_capacity_J_per_K_mol_atoms": {"50 K": 5.8, "100 K": 13.5, "200 K": 20.5, "298 K": 22.7, "600 K": 24.4, "1000 K": 24.7}, "isochoric_specific_heat_at_298_K_J_per_g_K": 0.354, "mean_on_site_force_constant_N_per_m": {"Na": 79, "Sm": 112, "Ge": 267, "S": 121}, "rms_displacement_along_one_axis_at_298_K_Å": {"Na": 0.096, "Sm": 0.087, "Ge": 0.082, "S": 0.088}, "rms_displacement_along_one_axis_at_0_K_Å": {"Na": 0.059, "Sm": 0.036, "Ge": 0.04, "S": 0.051}, "rms_displacement_by_axis_at_298_K_Å": {"Na": {"c": 0.096, "perpendicular to c": 0.096}, "Sm": {"c": 0.092, "perpendicular to c": 0.085}, "Ge": {"c": 0.073, "perpendicular to c": 0.087}, "S": {"c": 0.09, "perpendicular to c": 0.088}}}, "ground_state": {"method": "r²SCAN", "program": "our DFT code", "energy_above_hull_meV_per_atom": 18, "magnetic_order_without_4f_moments": "none"}, "notes_on_the_results": {"notes": ["The zone's boundary is listed only where a wave doubles the cell. The softest mode there has 72% of its kinetic energy on Sm and 20% on S, and moves the atoms mostly perpendicular to c. Sm moves furthest."]}, "run_times": {"this_property": ["Our DFT code, r²SCAN single point (24 atoms, 72 k-points): 41 s on 4 vCPUs (AMD EPYC).", "Our DFT code, r²SCAN single point, 108 runs: from 23 s (24 atoms, 72 k-points) to 1.9 min (48 atoms, 36 k-points) on 16 vCPUs, summing to 1.8 h.", "Our DFT code, r²SCAN DFPT permittivity and Born charges with their ground state (24 atoms, 45 k-points, 288-point k-mesh for the field's response in a reduced basis): 7.1 min on 16 vCPUs (AMD EPYC).", "phonopy, phonon spectrum and thermal properties from given force constants (24 atoms): 12 s on 4 vCPUs (Intel Xeon).", "phonopy, phonon density of states from given force constants (24 atoms): 4 s on 4 vCPUs (Intel Xeon).", "phonopy, phonon dispersion from given force constants (24 atoms): 2 s on 4 vCPUs (Intel Xeon).", "Together these used 31 vCPU-hours."]}}